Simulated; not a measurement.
{"formula": "BaAl2Br8", "space_group": "P2/c", "property": "relaxed structure and formation energy", "method": {"name": "r²SCAN+rVV10", "program": "dft", "known_error": "On layered crystals in our tests, it missed measured formation enthalpies by 0.08 eV per atom and volumes by 1.9% on average. Its competing phases and elements may have used any of our builds. Put on one zero, their energies agreed within 0.13 meV per atom in nine of ten, but about one magnetic run in fifty ended in another state."}, "notes": ["A learned potential took the relaxation's first steps, and DFT finished it. No distortion of lower symmetry was looked for, except any that an order of spins or orbitals brings, so the crystal may be unstable against one.", "The hull is built from a list of measured and predicted phases of these elements, in the same method. Most of those were relaxed by a learned potential and then loosely by DFT, which in a few left the potential's cell as it was.", "A label such as Br1 counts that element's sites, in the structure's order.", "The formation energy is relative to bcc Ba, fcc Al and solid Br₂.", "Our list of phases has no other structure of this formula, so none was compared.", "The gap of a halide in r²SCAN+rVV10 is typically 25 to 35% too narrow, by our tests."], "values": {"formation_energy_eV_per_atom": -1.628, "energy_above_hull_meV_per_atom": 0, "cohesive_energy_eV_per_atom": 3.59, "band_gap_eV": 4.85, "gap_is_direct": false, "least_direct_gap_eV": 4.9, "density_g_per_cm3": 3.6, "volume_Å3_per_atom": 34.78, "magnetic_order": "none", "dimensions_of_bonding": 2, "is_polar": false, "nearest_neighbours_Å": {"Al–Br": 2.31, "Ba–Br": 3.3}, "neighbours": {"Ba": "8 Br (2 at 3.30, 4 at 3.33 and 2 at 3.35 Å)", "Al": "4 Br at 2.31 Å [AlBr₄ tetrahedron]", "Br1": "1 Al at 2.31 Å and 1 Ba at 3.35 Å", "Br2": "1 Al at 2.31 Å and 1 Ba at 3.33 Å", "Br3": "1 Al at 2.31 Å and 1 Ba at 3.30 Å", "Br4": "1 Al at 2.31 Å and 1 Ba at 3.33 Å"}, "lowest_mixture_of_other_formulas": [{"formula": "AlBr3", "space_group": "C2/m", "share_of_atoms": 0.727, "formation_energy_eV_per_atom": -1.246, "structure_is_by_analogy": true}, {"formula": "BaBr2", "space_group": "Pnma", "share_of_atoms": 0.273, "formation_energy_eV_per_atom": -2.556, "structure_is_from": "the Materials Project"}], "energy_above_that_mixture_meV_per_atom": -25}, "structure": {"cell": {"a": 7.985, "b": 7.46, "c": 13.145, "beta": 102.27}, "sites": [["Ba", "2e", 0, 0.1373, 0.25], ["Al", "4g", 0.204, 0.2782, 0.9447], ["Br", "4g", 0.0837, 0.2064, 0.6047], ["Br", "4g", 0.2608, 0.4408, 0.3869], ["Br", "4g", 0.2893, 0.2826, 0.1242], ["Br", "4g", 0.3561, 0.0673, 0.8724]], "relaxed_in": "r²SCAN+rVV10", "before_relaxation": {"source": "a guess, made by putting other elements into another crystal's structure, and relaxing or resizing it with learned potentials", "space_group": "P2/c", "cell": {"a": 8.428, "b": 7.598, "c": 13.38, "beta": 100.95}, "sites": [["Ba", "2e", 0, 0.1482, 0.25], ["Al", "4g", 0.1899, 0.2701, 0.941], ["Br", "4g", 0.0811, 0.1961, 0.6024], ["Br", "4g", 0.2454, 0.4614, 0.3735], ["Br", "4g", 0.2723, 0.2911, 0.116], ["Br", "4g", 0.3341, 0.0511, 0.8769]]}}, "notes_on_the_results": {"notes": ["Through its 8 Br, Ba shares edges with 2 Al, and corners with 4 Al. Through its 4 Br, Al shares an edge with 1 Ba, and corners with 2 Ba.", "The strongest bonds, judged by their lengths, form layers, and the shortest contact between those is Br–Br at 3.78 Å.", "The AlBr₃ in the mixture lies 26 meV per atom below a measured form, which is in space group P2_1/c (COD 1557154).", "No moments survive from a start with parallel spins.", "The band gap is indirect, from the zone-boundary point k = (0.5, 0, 0) to Γ. The least direct gap lies at Γ. Here k is in the reciprocal axes of the conventional cell."]}, "run_times": {"relaxation_and_ground_state": ["The learned potential PET-MAD, first guess at the structure, which DFT may not use (22 atoms): 16 s on 4 vCPUs (AMD EPYC).", "r²SCAN+rVV10 single point (22 atoms, 12 k-points, spin-polarised): 9 s on 16 vCPUs (AMD EPYC).", "r²SCAN+rVV10 relaxation, 2 runs (22 atoms): 10 s (60 k-points, 2 steps) and 16 s (12 k-points, 7 steps) on 16 vCPUs (AMD EPYC).", "r²SCAN+rVV10 single point with band energies, 2 runs (22 atoms, 12 k-points): 11 s (bands at 22 k-points) and 20 s (bands at 59 k-points) on 16 vCPUs (AMD EPYC).", "Together these used 19 vCPU-minutes."]}}